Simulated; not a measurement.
{"formula": "K2LiAlH6", "space_group": "R-3m", "property": "relaxed structure and formation energy", "method": {"name": "r²SCAN", "program": "dft", "known_error": "On compounds other than oxides and halides in our tests, it missed measured formation enthalpies by 0.06 eV per atom and volumes by 1.6% on average. Its competing phases and elements may have used any of our builds. Put on one zero, their energies agreed within 0.13 meV per atom in nine of ten, but about one magnetic run in fifty ended in another state."}, "notes": ["A learned potential took the relaxation's first steps, and DFT finished it. No distortion of lower symmetry was looked for, except any that an order of spins or orbitals brings, so the crystal may be unstable against one.", "The hull is built from a list of measured and predicted phases of these elements, in the same method. Most of those were relaxed by a learned potential and then loosely by DFT, which in a few left the potential's cell as it was.", "The formation energy leaves out zero-point energy, which matters with so much hydrogen.", "A label such as K1 counts that element's sites, in the structure's order.", "The formation energy is relative to bcc K, bcc Li, fcc Al and H₂ molecules.", "The gap in r²SCAN is typically 20 to 30% too narrow, by our tests."], "values": {"formation_energy_eV_per_atom": -0.368, "energy_above_hull_meV_per_atom": 0, "cohesive_energy_eV_per_atom": 2.46, "band_gap_eV": 3.26, "gap_is_direct": false, "least_direct_gap_eV": 3.58, "density_g_per_cm3": 1.62, "volume_Å3_per_atom": 12.13, "magnetic_order": "none", "dimensions_of_bonding": 3, "is_polar": false, "nearest_neighbours_Å": {"Al–H": 1.75, "Li–H": 2.01, "K–H": 2.79}, "neighbours": {"K1 and K2": "12 H at 2.79 to 2.88 Å", "Li": "6 H (3 at 2.01 and 3 at 2.02 Å) [LiH₆ octahedron, angles 74 to 98°]", "Al1 and Al2": "6 H at 1.75 to 1.77 Å [AlH₆ octahedron, angles 87 to 93°]", "H1 and H2": "1 Al at 1.75 to 1.77 Å, 1 Li at 2.01 to 2.02 Å and 4 K at 2.79 to 2.88 Å"}, "shortest_distances_of_other_pairs_Å": {"Li–Al": 2.51, "K–Li": 3.29, "K–Al": 3.39, "K–K": 3.87}, "lowest_mixture_of_other_formulas": [{"formula": "K2AlH5", "space_group": "P4/mmm", "share_of_atoms": 0.8, "formation_energy_eV_per_atom": -0.317, "structure_is_by_analogy": true}, {"formula": "LiH", "space_group": "Fm-3m", "share_of_atoms": 0.2, "formation_energy_eV_per_atom": -0.468, "structure_is_from": "the Materials Project"}], "energy_above_that_mixture_meV_per_atom": -21}, "measured": ["Measured: density 1.571 g/cm³."], "structure": {"cell": {"a": 5.564, "c": 27.142}, "sites": [["K", "6c", 0, 0, 0.127], ["K", "6c", 0, 0, 0.2863], ["Li", "6c", 0, 0, 0.4075], ["Al", "3a", 0, 0, 0], ["Al", "3b", 0, 0, 0.5], ["H", "18h", 0.1445, 0.8555, 0.4608], ["H", "18h", 0.1512, 0.8488, 0.0372]], "relaxed_in": "r²SCAN", "before_relaxation": {"source": "a calculated one from the Materials Project", "space_group": "R-3m", "cell": {"a": 5.548, "c": 27.044}, "sites": [["K", "6c", 0, 0, 0.1271], ["K", "6c", 0, 0, 0.2865], ["Li", "6c", 0, 0, 0.4079], ["Al", "3a", 0, 0, 0], ["Al", "3b", 0, 0, 0.5], ["H", "18h", 0.1443, 0.8557, 0.4607], ["H", "18h", 0.1511, 0.8489, 0.0373]]}}, "notes_on_the_results": {"notes": ["Through its 6 H, Li shares a face with 1 Al, and corners with 3 Al. Through its 6 H, Al1 shares corners with 6 Li. Through its 6 H, Al2 shares faces with 2 Li. That count leaves out K.", "Another structure of this formula, one from the Materials Project in space group Fm-3m, lies 7 meV per atom above the crystal.", "The relaxed crystal is itself among the listed phases, one from the Materials Project, and the Materials Project or the COD lists a sample in its space group.", "No moments survive from a start with parallel spins.", "The band gap is indirect, from the zone-boundary point k = (0, 0.5, 1) to Γ. The least direct gap lies at Γ. Here k is in the reciprocal axes of the conventional cell."]}, "run_times": {"relaxation_and_ground_state": ["r²SCAN single point, 2 runs (20 atoms): 5 s (32 k-points, spin-polarised) and 6 s (196 k-points) on 4 vCPUs (AMD EPYC).", "r²SCAN relaxation (20 atoms, 32 k-points, 5 steps): 8 s on 4 vCPUs (AMD EPYC).", "r²SCAN single point with band energies, 2 runs (20 atoms, 32 k-points): 5 s (bands at 36 k-points) and 6 s (bands at 8 k-points) on 4 vCPUs (AMD EPYC).", "Together these used 2.0 vCPU-minutes."]}}